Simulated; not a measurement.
{"material": "amorphous Y₀.₆Hf₀.₄O₁.₄₆N₀.₁₆ on monolayer WS₂", "family": "amorphous insulators on monolayer channels", "design": {"channel": "WS2", "host": "Y", "guest": "Hf", "share": 0.4, "nitrogen": 0.1}, "what": "one periodic stack of amorphous Y₀.₆Hf₀.₄O₁.₄₆N₀.₁₆ and monolayer WS₂, with two interfaces", "formula": "Hf17W12Y25H8N7O65S24", "method": "A stack is periodic, with one perfect trigonal prismatic sheet of 12 formula units between the two faces of a film of the insulator. The film was melted and quenched alone by the learned potential PET-MAD, with every mass set to 25 u, and four hydrogens on each face, which extra anions balance (two H₂O in an oxide). Restraints kept it within 21 Å, the anions apart, and each hydrogen on an anion near its face. That potential, with D3's dispersion, laid the sheet on the film and set the stack's height. Then r²SCAN+rVV10 relaxed its atoms for up to about eight steps at Γ, and r²SCAN at one other k-point lined up the sheet and the film's middle by the potentials at their atoms. The insulator's edges are medians over 6 cells of the glass alone, which PET-MAD quenched and r²SCAN relaxed. They are from PBE0 with 1/ε∞ of exact exchange, in one snapshot of PET-MAD's zero-point and 300 K vibrations. The sheet is cut from the 2H crystal, as r²SCAN+rVV10 relaxes that. Its edges are the free sheet's in HSE06, each moved as spin–orbit coupling moves r²SCAN's. The code is our DFT code, but for the crystal, the spin–orbit shifts and the glass's ε∞, which are VASP's.", "check_against_measurements": {"summary": "This method failed its check, against 20 barriers for holes by photoemission on MoS₂ and WS₂ of one or more layers. A change of insulator was 1.31 eV off (root mean square), where 0.5 was allowed and predicting no change gives 1.28. The values were 1.0 eV off, and the worst, one each of TiO₂ and ZnO, 2.5 eV. Three changes of channel on silica were 0.95 eV off, against 0.57. Six conduction edges by internal photoemission were from 0.4 eV too low to 1.4 eV too high. These figures are from before hydrogen was tethered to the anions in the melt. The channel's gap, which the barrier for electrons subtracts, is unchecked, as are the density, the permittivity and the bonds.", "properties": {}}, "caveats": ["The barriers rest on the dipoles of the film's faces, which the potential and the assumed amount of hydrogen set, and the standard errors leave that out. The potential feels no long-range field, and nothing keeps a film unpolarised. So a stack's barriers are for the film's middle, between faces whose own can differ by 2 eV. An insulator that is grown on a sheet may meet it quite differently, and its screening of the sheet's gap isn't included.", "A stack has a gap if r²SCAN gives it over 0.3 eV at its one k-point. The others are averaged in, and the mean is unsound if they are the majority.", "By our own rule, a cell is partly crystallised if its cations' strongest Bragg peak is over half a perfect crystal's. Glassy ones have 0.15 to 0.4 of it, and some lie between.", "The hybrid's gaps of these glasses can miss those of real films by about 2 eV either way. Silica's is 9.9 eV against a measured 8.9 (Afanas'ev and Stesmans, 2000).", "The quick quench leaves defects in some films, such as molecules of water, or silicon with under four anions."], "against_photoemission": "This very pair wasn't compared. In the check's Y₂O₃ on monolayer WS₂, the barrier for holes is 1.40 eV below one group's measured value. Nitrogen moves the valence edge, and this design may miss by another amount.", "this_stack": {"electron_barrier_ev": 2.665, "hole_barrier_ev": 0.4, "r2scan_gap_at_one_k_point_ev": 1.138}, "mean_of_all_stacks": {"electron_barrier_ev": 2.778, "hole_barrier_ev": 0.283, "percent_with_a_gap": 100.0}, "partly_crystallised": false, "strongest_bragg_peak_of_the_cations": 0.286, "closest_pair_across_without_hydrogen": {"atoms": "S–O", "angstrom": 3.03}, "hydrogens_on_no_anion": 0, "oxygens_with_two_or_more_hydrogens": 0, "quench_ps": 14.4, "structure_from_learned_potential": {"lattice_angstrom": [[10.97, 0.0, 0.0], [-5.485, 9.5, 0.0], [0.0, 0.0, 25.978]], "sites_fractional": [["W", 0.1899, 0.6906, 0.0611], ["S", 0.8566, 0.3569, 0.0002], ["S", 0.8559, 0.355, 0.1207], ["W", 0.3553, 0.0225, 0.0611], ["S", 0.0226, 0.6899, 0.0015], ["S", 0.0224, 0.6879, 0.1222], ["W", 0.1889, 0.1889, 0.0605], ["S", 0.8568, 0.8562, 0.0011], ["S", 0.8537, 0.8563, 0.121], ["W", 0.3579, 0.5237, 0.059], ["S", 0.0225, 0.1889, 0.0004], ["S", 0.0225, 0.1909, 0.1205], ["W", 0.5227, 0.8565, 0.0605], ["S", 0.189, 0.5236, 0.0001], ["S", 0.193, 0.5231, 0.1185], ["W", 0.523, 0.3551, 0.06], ["S", 0.1879, 0.0213, 0.0012], ["S", 0.1893, 0.0245, 0.1215], ["W", 0.6891, 0.6899, 0.0606], ["S", 0.355, 0.3541, 0.9999], ["S", 0.3583, 0.3583, 0.1188], ["W", 0.8555, 0.023, 0.0606], ["S", 0.5243, 0.6911, 0.9997], ["S", 0.522, 0.6893, 0.12], ["W", 0.6891, 0.1898, 0.0599], ["S", 0.3556, 0.8564, 0.0008], ["S", 0.3571, 0.8567, 0.1215], ["W", 0.8565, 0.5221, 0.0612], ["S", 0.5212, 0.188, 1.0], ["S", 0.5232, 0.1903, 0.1203], ["W", 0.0222, 0.8559, 0.0619], ["S", 0.691, 0.5234, 0.0011], ["S", 0.6881, 0.5224, 0.1205], ["W", 0.0224, 0.3562, 0.0601], ["S", 0.6895, 0.0225, 0.0001], ["S", 0.6891, 0.0244, 0.1198], ["O", 0.7607, 0.803, 0.3049], ["Hf", 0.1664, 0.8196, 0.7215], ["Y", 0.8313, 0.2279, 0.7357], ["O", 0.7121, 0.5721, 0.4492], ["O", 0.7094, 0.0587, 0.4352], ["O", 0.9943, 0.9795, 0.6468], ["O", 0.6119, 0.1762, 0.7508], ["Y", 0.4323, 0.3193, 0.7379], ["N", 0.206, 0.3465, 0.3302], ["O", 0.2449, 0.6101, 0.4201], ["N", 0.6293, 0.9939, 0.3364], ["Hf", 0.937, 0.5598, 0.3644], ["O", 0.6051, 0.4888, 0.7824], ["Y", 0.7676, 0.394, 0.4642], ["O", 0.2083, 0.6756, 0.6821], ["O", 0.0963, 0.591, 0.3227], ["O", 0.4924, 0.5847, 0.2963], ["Hf", 0.1195, 0.1846, 0.3828], ["Y", 0.4911, 0.0877, 0.5305], ["O", 0.0839, 0.4554, 0.227], ["O", 0.246, 0.2818, 0.2281], ["O", 0.6703, 0.2825, 0.5654], ["O", 0.4484, 0.9633, 0.6032], ["Hf", 0.9855, 0.5148, 0.6699], ["O", 0.4152, 0.6363, 0.61], ["Y", 0.2953, 0.5809, 0.3399], ["O", 0.7877, 0.8415, 0.7119], ["O", 0.0888, 0.4408, 0.6205], ["Y", 0.3393, 0.9359, 0.297], ["O", 0.8419, 0.2478, 0.2907], ["O", 0.8852, 0.5611, 0.6085], ["N", 0.7903, 0.3294, 0.6653], ["Y", 0.5478, 0.0994, 0.6713], ["O", 0.3699, 0.4713, 0.692], ["O", 0.4861, 0.2635, 0.6576], ["O", 0.3778, 0.1865, 0.812], ["O", 0.7104, 0.7842, 0.6153], ["Y", 0.2856, 0.6185, 0.7595], ["O", 0.8791, 0.0695, 0.7742], ["Hf", 0.5561, 0.6576, 0.6679], ["O", 0.9968, 0.2589, 0.4176], ["Y", 0.0417, 0.2482, 0.2641], ["O", 0.32, 0.1134, 0.5556], ["O", 0.9774, 0.004, 0.4372], ["Y", 0.9294, 0.7806, 0.4533], ["O", 0.5557, 0.4712, 0.5741], ["O", 0.6571, 0.9023, 0.2205], ["O", 0.9477, 0.0913, 0.3337], ["O", 0.4104, 0.6668, 0.8375], ["Hf", 0.1587, 0.3425, 0.6733], ["N", 0.7826, 0.3408, 0.3802], ["O", 0.0802, 0.2306, 0.5189], ["O", 0.3346, 0.4262, 0.7962], ["Hf", 0.5926, 0.8219, 0.2889], ["Hf", 0.6763, 0.8941, 0.7708], ["O", 0.1414, 0.8442, 0.6294], ["O", 0.4347, 0.8993, 0.4784], ["O", 0.383, 0.7666, 0.2856], ["Hf", 0.3725, 0.4568, 0.5752], ["O", 0.5349, 0.7253, 0.3846], ["O", 0.7036, 0.754, 0.8133], ["Hf", 0.7001, 0.308, 0.3065], ["O", 0.3334, 0.0208, 0.7092], ["Y", 0.1552, 0.0795, 0.5027], ["Hf", 0.5323, 0.899, 0.4041], ["O", 0.9615, 0.6298, 0.7229], ["Y", 0.1256, 0.4315, 0.4781], ["N", 0.2628, 0.7971, 0.7804], ["Y", 0.9883, 0.9076, 0.305], ["O", 0.3579, 0.9141, 0.3821], ["Y", 0.6669, 0.6226, 0.3546], ["O", 0.9484, 0.8824, 0.5313], ["O", 0.2323, 0.2831, 0.6121], ["N", 0.8121, 0.5192, 0.2946], ["O", 0.6815, 0.0056, 0.6928], ["O", 0.6647, 0.5555, 0.6791], ["O", 0.9004, 0.3309, 0.5034], ["O", 0.5089, 0.7329, 0.7305], ["O", 0.9138, 0.734, 0.369], ["Hf", 0.8025, 0.9832, 0.6378], ["O", 0.1907, 0.6516, 0.5251], ["Hf", 0.6689, 0.4125, 0.6226], ["O", 0.5779, 0.9506, 0.8177], ["Y", 0.4828, 0.4234, 0.4566], ["Y", 0.4013, 0.1467, 0.3899], ["Y", 0.4317, 0.0179, 0.7952], ["O", 0.0329, 0.8824, 0.7559], ["O", 0.7897, 0.0701, 0.5729], ["Hf", 0.8178, 0.1573, 0.365], ["O", 0.9877, 0.6014, 0.4427], ["Y", 0.878, 0.2935, 0.584], ["O", 0.9524, 0.1744, 0.6746], ["Y", 0.2797, 0.7462, 0.6013], ["Hf", 0.9976, 0.0245, 0.7266], ["O", 0.1627, 0.8978, 0.4649], ["Y", 0.2507, 0.0872, 0.635], ["Y", 0.8776, 0.0919, 0.4883], ["O", 0.1929, 0.1916, 0.7137], ["O", 0.0629, 0.4193, 0.7272], ["O", 0.5282, 0.4807, 0.8967], ["O", 0.2746, 0.2238, 0.437], ["Y", 0.0153, 0.6088, 0.2472], ["Y", 0.8005, 0.6696, 0.7512], ["O", 0.5349, 0.2468, 0.4639], ["O", 0.1216, 0.8315, 0.265], ["N", 0.4824, 0.185, 0.3046], ["Hf", 0.5298, 0.5709, 0.8333], ["O", 0.9788, 0.0281, 0.2348], ["Y", 0.393, 0.3517, 0.2938], ["O", 0.3452, 0.4752, 0.5027], ["O", 0.498, 0.3985, 0.3741], ["O", 0.1936, 0.065, 0.3461], ["Hf", 0.2307, 0.7606, 0.4604], ["Y", 0.924, 0.7804, 0.6022], ["H", 0.0293, 0.0253, 0.205], ["H", 0.7559, 0.9369, 0.2139], ["H", 0.1514, 0.4806, 0.1994], ["H", 0.2594, 0.2574, 0.1938], ["H", 0.4558, 0.7688, 0.8426], ["H", 0.2652, 0.3547, 0.8183], ["H", 0.4109, 0.245, 0.8422], ["H", 0.5811, 0.4794, 0.926]]}, "structure_after_r2scan": {"lattice_angstrom": [[10.97, 0.0, 0.0], [-5.485, 9.5, 0.0], [0.0, 0.0, 25.978]], "sites_fractional": [["W", 0.2111, 0.7352, 0.0606], ["S", 0.8774, 0.4014, 0.0003], ["S", 0.8773, 0.4012, 0.1214], ["W", 0.3774, 0.0679, 0.061], ["S", 0.0439, 0.7351, 0.0006], ["S", 0.0438, 0.7332, 0.1217], ["W", 0.2105, 0.235, 0.061], ["S", 0.8777, 0.9016, 0.0004], ["S", 0.875, 0.9003, 0.121], ["W", 0.3781, 0.5683, 0.0596], ["S", 0.044, 0.2347, 0.0004], ["S", 0.043, 0.2348, 0.1213], ["W", 0.5443, 0.9013, 0.0606], ["S", 0.2101, 0.5683, 0.9998], ["S", 0.2129, 0.5689, 0.1201], ["W", 0.5435, 0.4009, 0.0603], ["S", 0.2099, 0.0675, 0.0009], ["S", 0.2105, 0.0677, 0.1214], ["W", 0.7098, 0.7346, 0.0604], ["S", 0.376, 0.3998, 0.9999], ["S", 0.3788, 0.4034, 0.1205], ["W", 0.8768, 0.0681, 0.0607], ["S", 0.5446, 0.7354, 0.9994], ["S", 0.543, 0.7338, 0.1207], ["W", 0.7106, 0.2346, 0.0606], ["S", 0.3774, 0.9018, 0.0003], ["S", 0.3782, 0.9013, 0.1214], ["W", 0.8775, 0.5677, 0.0608], ["S", 0.5434, 0.2338, 0.0002], ["S", 0.5442, 0.2352, 0.1212], ["W", 0.0431, 0.9007, 0.0612], ["S", 0.7116, 0.5682, 0.0006], ["S", 0.7099, 0.5678, 0.121], ["W", 0.044, 0.4016, 0.0607], ["S", 0.7107, 0.0682, 0.0001], ["S", 0.7103, 0.0683, 0.1211], ["O", 0.7493, 0.7934, 0.3028], ["Hf", 0.1654, 0.8024, 0.7221], ["Y", 0.8244, 0.2089, 0.7391], ["O", 0.7008, 0.5619, 0.4495], ["O", 0.7023, 0.0468, 0.4349], ["O", 0.9924, 0.9674, 0.6454], ["O", 0.6017, 0.1608, 0.7542], ["Y", 0.4204, 0.2664, 0.7432], ["N", 0.1962, 0.3366, 0.3309], ["O", 0.2414, 0.611, 0.4182], ["N", 0.6183, 0.9863, 0.3366], ["Hf", 0.9227, 0.5504, 0.3662], ["O", 0.5998, 0.4628, 0.7739], ["Y", 0.7544, 0.3853, 0.4666], ["O", 0.2045, 0.6585, 0.6794], ["O", 0.0844, 0.5825, 0.3257], ["O", 0.4811, 0.5757, 0.2944], ["Hf", 0.1094, 0.1731, 0.3834], ["Y", 0.4867, 0.0838, 0.5306], ["O", 0.0878, 0.4525, 0.2278], ["O", 0.2383, 0.279, 0.2259], ["O", 0.6689, 0.2939, 0.5597], ["O", 0.4406, 0.9601, 0.6039], ["Hf", 0.989, 0.4973, 0.6711], ["O", 0.3919, 0.6222, 0.605], ["Y", 0.2882, 0.5738, 0.3385], ["O", 0.7999, 0.8367, 0.7111], ["O", 0.091, 0.4165, 0.62], ["Y", 0.3289, 0.9299, 0.2978], ["O", 0.8358, 0.2413, 0.2906], ["O", 0.8937, 0.5392, 0.6082], ["N", 0.7814, 0.3077, 0.6652], ["Y", 0.5442, 0.0814, 0.6741], ["O", 0.3537, 0.4532, 0.6899], ["O", 0.4868, 0.248, 0.6602], ["O", 0.3722, 0.152, 0.8204], ["O", 0.701, 0.7778, 0.6137], ["Y", 0.2932, 0.5971, 0.7515], ["O", 0.8718, 0.0471, 0.7775], ["Hf", 0.5393, 0.6188, 0.6542], ["O", 0.9887, 0.2512, 0.4173], ["Y", 0.0329, 0.2399, 0.2655], ["O", 0.3115, 0.0986, 0.5548], ["O", 0.9668, 0.9977, 0.4417], ["Y", 0.9176, 0.7716, 0.4554], ["O", 0.5102, 0.4608, 0.5927], ["O", 0.6555, 0.9039, 0.2202], ["O", 0.9376, 0.0803, 0.3343], ["O", 0.4102, 0.6376, 0.8308], ["Hf", 0.1502, 0.3122, 0.6756], ["N", 0.7698, 0.3303, 0.3806], ["O", 0.0861, 0.2391, 0.5207], ["O", 0.3319, 0.3907, 0.7944], ["Hf", 0.5826, 0.8156, 0.2884], ["Hf", 0.6706, 0.8685, 0.7662], ["O", 0.1363, 0.8297, 0.6334], ["O", 0.4268, 0.8962, 0.4787], ["O", 0.3724, 0.7591, 0.2831], ["Hf", 0.321, 0.4311, 0.5738], ["O", 0.5253, 0.718, 0.381], ["O", 0.6976, 0.7252, 0.8089], ["Hf", 0.6898, 0.2977, 0.3066], ["O", 0.3304, 0.0092, 0.7132], ["Y", 0.1433, 0.0676, 0.505], ["Hf", 0.5236, 0.8897, 0.4041], ["O", 0.9619, 0.6112, 0.7229], ["Y", 0.1196, 0.4327, 0.4742], ["N", 0.2681, 0.7737, 0.7776], ["Y", 0.9766, 0.8967, 0.3057], ["O", 0.3497, 0.9064, 0.3824], ["Y", 0.6571, 0.6133, 0.3527], ["O", 0.9508, 0.8594, 0.5352], ["O", 0.2126, 0.2493, 0.6132], ["N", 0.8005, 0.5093, 0.2953], ["O", 0.6781, 0.9915, 0.6957], ["O", 0.6964, 0.5671, 0.6695], ["O", 0.8934, 0.3209, 0.5007], ["O", 0.5167, 0.7096, 0.7209], ["O", 0.9012, 0.7261, 0.3698], ["Hf", 0.8027, 0.9732, 0.6389], ["O", 0.1822, 0.6451, 0.5227], ["Hf", 0.6648, 0.3963, 0.6255], ["O", 0.5772, 0.9234, 0.8167], ["Y", 0.4702, 0.415, 0.455], ["Y", 0.3912, 0.138, 0.3905], ["Y", 0.4297, 0.9889, 0.7991], ["O", 0.0317, 0.862, 0.7571], ["O", 0.7944, 0.0715, 0.5751], ["Hf", 0.8083, 0.1492, 0.3654], ["O", 0.9768, 0.5909, 0.4432], ["Y", 0.8774, 0.2959, 0.5822], ["O", 0.9454, 0.1495, 0.6826], ["Y", 0.2733, 0.7405, 0.599], ["Hf", 0.9929, 0.0054, 0.7298], ["O", 0.1533, 0.8936, 0.461], ["Y", 0.2457, 0.0687, 0.6355], ["Y", 0.8747, 0.0991, 0.4888], ["O", 0.1918, 0.1678, 0.7147], ["O", 0.0582, 0.4002, 0.7275], ["O", 0.5378, 0.4567, 0.8923], ["O", 0.2634, 0.2129, 0.4375], ["Y", 0.0091, 0.5985, 0.2508], ["Y", 0.7986, 0.6526, 0.7466], ["O", 0.5226, 0.238, 0.4635], ["O", 0.1095, 0.8206, 0.265], ["N", 0.4712, 0.1766, 0.3039], ["Hf", 0.5294, 0.5413, 0.8275], ["O", 0.9723, 0.0216, 0.2347], ["Y", 0.3846, 0.3421, 0.2932], ["O", 0.339, 0.4717, 0.5001], ["O", 0.4872, 0.3906, 0.373], ["O", 0.1818, 0.0527, 0.3467], ["Hf", 0.2249, 0.76, 0.4588], ["Y", 0.9148, 0.7584, 0.6076], ["H", 0.0247, 0.0157, 0.2062], ["H", 0.7561, 0.9394, 0.2174], ["H", 0.178, 0.4869, 0.2113], ["H", 0.2358, 0.2204, 0.1979], ["H", 0.4546, 0.7389, 0.8372], ["H", 0.2583, 0.3335, 0.8184], ["H", 0.3992, 0.2123, 0.8502], ["H", 0.6026, 0.47, 0.9194]]}, "definitions": "The barrier for holes is the channel's valence edge less the insulator's, and that for electrons is the insulator's conduction edge less the channel's. By our own rule, the glass's valence edge passes over one filled level for every 20 anions, which in oxides usually puts it 0.2 to 0.7 eV under the highest, and with nitrogen can put it further. Its conduction edge passes over up to as many empty levels that are spread over fewer than ten atoms.", "run_times": ["r²SCAN and HSE06 on the channel in our DFT code, 2 runs (3 to 12 atoms): 22 to 28 s each on 16 vCPUs (AMD EPYC, Intel Xeon).", "melt, quench and vibrations of the glass with PET-MAD, 6 runs (97 atoms): 1,439 to 2,413 s each on 4 vCPUs (AMD EPYC).", "r²SCAN relaxation of the glass in our DFT code, 6 runs (97 atoms): 101 to 722 s each on 16 vCPUs (AMD EPYC, Intel Xeon).", "levels of the glass in our DFT code, once with HSE06 and twice with dielectric-dependent PBE0, 6 runs (97 atoms): 387 to 1,169 s each on 16 vCPUs (AMD EPYC, Intel Xeon).", "melt and quench of the film with PET-MAD, 16 runs (122 atoms): 1,320 to 3,031 s each on 4 vCPUs (AMD EPYC).", "relaxation of the sheet on the film with PET-MAD and D3, 16 runs (158 atoms): 363 to 605 s each on 4 vCPUs (AMD EPYC).", "r²SCAN+rVV10 relaxation of the stack in our DFT code, 15 runs (158 atoms): 81 to 156 s each on 16 vCPUs (AMD EPYC, Intel Xeon).", "r²SCAN+rVV10 relaxation of the stack in our DFT code, with no result as it stopped with an error, 2 runs: 309 to 461 s each on 16 vCPUs (AMD EPYC)."]}